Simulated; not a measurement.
{"formula": "Li3SrCuN2", "space_group": "I4_1md", "property": "relaxed structure and formation energy", "method": {"name": "r²SCAN", "program": "dft", "known_error": "On compounds other than oxides and halides in our tests, it missed measured formation enthalpies by 0.06 eV per atom and volumes by 1.6% on average. Its competing phases and elements may have used any of our builds. Put on one zero, their energies agreed within 0.13 meV per atom in nine of ten, but about one magnetic run in fifty ended in another state."}, "notes": ["A learned potential took the relaxation's first steps, and DFT finished it. No distortion of lower symmetry was looked for, except any that an order of spins or orbitals brings, so the crystal may be unstable against one.", "The hull is built from a list of measured and predicted phases of these elements, in the same method. Most of those were relaxed by a learned potential and then loosely by DFT, which in a few left the potential's cell as it was.", "In our tests the cohesive energies of 22 transition metals missed by 0.4 eV per atom on average, and a compound carries its elements' errors in proportion.", "A label such as Li1 counts that element's sites, in the structure's order.", "The formation energy is relative to bcc Li, fcc Sr (ferromagnetic in r²SCAN, unlike the real metal; the moments lower that metal by about 8 meV per Sr atom), fcc Cu and N₂ molecules.", "Our list of phases has no other structure of this formula, so none was compared."], "caution": "Some of these results are doubtful; see the notes after them.", "structure": {"cell": {"a": 3.716, "c": 27.363}, "sites": [["Li", "4a", 0, 0, 0], ["Li", "4a", 0, 0, 0.2058], ["Li", "4a", 0, 0, 0.5262], ["Sr", "4a", 0, 0, 0.101], ["Cu", "4a", 0, 0, 0.6746], ["N", "4a", 0, 0, 0.2839], ["N", "4a", 0, 0, 0.9214]], "relaxed_in": "r²SCAN", "before_relaxation": {"source": "a calculated one, made by putting other elements into a structure from the Materials Project or the Crystallography Open Database and relaxing it with the learned potential PET-OMat", "space_group": "I4_1md", "cell": {"a": 3.748, "c": 27.246}, "sites": [["Li", "4a", 0, 0, 0], ["Li", "4a", 0, 0, 0.2065], ["Li", "4a", 0, 0, 0.5262], ["Sr", "4a", 0, 0, 0.1012], ["Cu", "4a", 0, 0, 0.6765], ["N", "4a", 0, 0, 0.2843], ["N", "4a", 0, 0, 0.9211]]}}, "values": {"formation_energy_eV_per_atom": -0.49, "energy_above_hull_meV_per_atom": 18, "cohesive_energy_eV_per_atom": 3.35, "band_gap_eV": 0.53, "gap_is_direct": false, "least_direct_gap_eV": 0.7, "density_g_per_cm3": 3.52, "volume_Å3_per_atom": 13.5, "magnetic_order": "none", "dimensions_of_bonding": 3, "is_polar": true, "nearest_neighbours_Å": {"Cu–N": 1.86, "Li–N": 1.87, "Sr–N": 2.61}, "neighbours": {"Li1 and Li2": "3 N at 2.08 to 2.15 Å [LiN₃ trigonal plane]", "Li3": "2 N at 1.87 Å (167° apart)", "Sr": "4 N (2 at 2.61 and 2 at 2.68 Å) [SrN₄, with angles of 88, 91 and 120°]", "Cu": "2 N at 1.86 Å (175° apart)", "N1": "5 Li (2 at 1.87, 2 at 2.08 and 1 at 2.14 Å) and 2 Sr at 2.61 Å [NLi₅Sr₂ pentagonal bipyramid]", "N2": "2 Cu at 1.86 Å (175° apart), 3 Li (2 at 2.08 and 1 at 2.15 Å) and 2 Sr at 2.68 Å [NCu₂Li₃Sr₂ pentagonal bipyramid]"}, "shortest_distances_of_other_pairs_Å": {"Li–Li": 2.22, "Li–Cu": 2.76, "Li–Sr": 2.76, "Sr–Cu": 3.31, "Sr–Sr": 3.72, "Cu–Cu": 3.72}, "lowest_mixture_of_other_formulas": [{"formula": "Li5CuN2", "space_group": "Immm", "share_of_atoms": 0.571, "formation_energy_eV_per_atom": -0.428, "structure_is_from": "our own calculations"}, {"formula": "LiSr2CuN2", "space_group": "P4_2/mnm", "share_of_atoms": 0.429, "formation_energy_eV_per_atom": -0.614, "structure_is_by_analogy": true}], "energy_above_that_mixture_meV_per_atom": 18}, "notes_on_the_results": {"notes": ["With a gap as narrow as this crystal's, r²SCAN can put the wrong valley lowest, as it does in Ge.", "Through its 3 N, Li1 shares edges with 2 Li and 1 Sr, and corners with 6 Li (Li–N–Li 87 to 127°) and 4 Sr. Through its 3 N, Li2 shares edges with 2 Li and 1 Sr, and corners with 4 Li (Li–N–Li 83 to 126°) and 4 Sr. Through its 2 N, Li3 shares corners with 8 Li (Li–N–Li 83 to 167°) and 4 Sr. Through its 4 N, Sr shares edges with 2 Li, and corners with 12 Li and 4 Sr (Sr–N–Sr 88 to 91°). That count leaves out Cu.", "No moments survive from a start with parallel spins.", "The band gap is indirect, from the zone-boundary point k = (0.5, 0, 0.5) to a point near k = (0.5, 0.5, 0). The least direct gap lies at a point near k = (0.5, 0.5, 0). Here k is in the reciprocal axes of the conventional cell.", "At its size, the gap in r²SCAN is typically 20 to 40% too narrow, by our tests, and can be under half the real one."]}, "run_times": {"relaxation_and_ground_state": ["The learned potential PET-MAD, first guess at the structure, which DFT may not use (14 atoms): 10 s on 4 vCPUs (AMD EPYC).", "r²SCAN single point, 2 runs (14 atoms): 8 s (49 k-points, spin-polarised) and 19 s (200 k-points) on 4 vCPUs.", "r²SCAN relaxation (14 atoms, 128 k-points, 6 steps): 22 s on 4 vCPUs (AMD EPYC).", "r²SCAN single point with band energies (14 atoms, 144 k-points, bands at 91 k-points): 13 s on 16 vCPUs (Intel Xeon).", "r²SCAN single point with band energies, 4 runs (14 atoms, 144 k-points): from 13 s (bands at 20 k-points) to 20 s (bands at 30 k-points) on 4 vCPUs, summing to 67 s.", "Together these used 12 vCPU-minutes."]}}